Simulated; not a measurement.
{"formula": "PbMgCo2F8", "space_group": "P2/m", "property": "magnetic ground state among collinear orders", "method": {"name": "r²SCAN+U (U = 2.3 eV on Co)", "program": "dft", "known_error": "On oxides and halides with a U in our tests, it told rightly whether a magnet has a net moment or is an antiferromagnet in 158 of 184, missed measured ordered moments by 0.3 μB on average, and gave an order to 10 of 11 that really have none. Its competing phases and elements may have used any of our builds. Put on one zero, their energies agreed within 0.13 meV per atom in nine of ten, but about one magnetic run in fifty ended in another state."}, "notes": ["The moments are spins alone, and a site's is that within a sphere whose radius is about 0.4 of its atom's shortest bond.", "A label such as F2 counts that element's sites, in the structure's order.", "The values with spin–orbit coupling rest on a further run, with no atom moved and the spins started along c. All the others leave it out.", "In our tests on five chlorides and bromides, the gap in r²SCAN with a U was up to 1.5 eV too narrow. We have tested no fluoride, whose gap may be several eV too narrow."], "caution": "Some of these results are doubtful; see the notes after them.", "structure": {"cell": {"a": 4.847, "b": 6.716, "c": 4.893, "beta": 91.84}, "sites": [["Pb", "1a", 0, 0, 0], ["Mg", "1b", 0, 0.5, 0], ["Co", "2l", 0.5, 0.2667, 0.5], ["F", "2m", 0.374, 0, 0.7009], ["F", "2n", 0.3137, 0.5, 0.7143], ["F", "4o", 0.1882, 0.2918, 0.2234]], "relaxed_in": "r²SCAN+U (U = 2.3 eV on Co)", "starting_structure": "a calculated one from the Alexandria database"}, "values": {"magnetic_order": "antiferromagnetic", "kind_of_order_is_decided_in_this_method": true, "net_moment_μB_per_formula_unit": 0.0, "site_moments_μB": {"Co": [2.64, -2.64], "F2": [0.05, -0.05]}, "with_spin_orbit": {"sizes_of_spin_moments_μB": {"Co": 2.63}}, "without_it_on_the_same_k_points": {"sizes_of_spin_moments_μB": {"Co": 2.64}}, "list_of_orders": [{"order": "the ground state's order (spins opposed in none of the Co–Co pairs at 3.13 Å, all at 3.58 Å, all at 4.85 Å and none at 4.89 Å)", "energy_meV_per_magnetic_atom": -4.1}, {"order": "spins opposed in none of the Co–Co pairs at 3.13 Å, all at 3.58 Å, all at 4.85 Å and all at 4.89 Å", "energy_meV_per_magnetic_atom": -4.0}, {"order": "spins opposed in none of the Co–Co pairs at 3.13 Å, all at 3.58 Å, none at 4.85 Å and all at 4.89 Å", "energy_meV_per_magnetic_atom": -4.0}, {"order": "spins opposed in none of the Co–Co pairs at 3.13 Å, all at 3.58 Å, none at 4.85 Å and none at 4.89 Å", "energy_meV_per_magnetic_atom": -3.7}, {"order": "spins opposed in all of the Co–Co pairs at 3.13 Å, all at 3.58 Å, none at 4.85 Å and all at 4.89 Å", "energy_meV_per_magnetic_atom": -2.3}, {"order": "parallel spins", "energy_meV_per_magnetic_atom": 0}]}, "ground_state": {"method": "r²SCAN+U", "program": "dft", "energy_above_hull_meV_per_atom": 80}, "notes_on_the_results": {"notes": ["By their coarse meshes of k-points, the list's energies can be several meV off.", "Spins are parallel out to 3.13 Å, and opposed in all of the Co–Co pairs at 3.58 Å and in all at 4.85 Å. The spins form (110) layers 1.8 to 2.1 Å apart, two up and two down.", "This is the lowest state found from 17 collinear starts. The list's distances and energies, per Co, are from rougher runs with fewer k-points, on the structure relaxed from parallel spins. With the full k-points, and relaxed only where that promised a gain, this state lies 4.1 meV per Co below parallel spins. Relaxing this order promised next to no gain, so its structure is the one to which the parallel start relaxed. The list leaves out further states, from −2.2 up.", "The electrons with a U may settle in several states, and this is the lowest that a search found in this cell."]}}